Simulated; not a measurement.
{"material": "amorphous SiO₂/largely crystalline HfO₂ with an oxide layer of 75% Be and 25% Ti", "family": "dipole layers between amorphous silica and largely crystalline hafnia", "design": {"dopant": "Ti", "codopant": "Be", "share": 75}, "added_cations_1e14_per_cm2": {"Be": 5.44, "Ti": 1.81}, "method": "Learned potentials made this structure. NEP89 quenched the two films, and PET-MAD relaxed them, and then, with every mass set to 25 u, melted the middle of the stack at 5000 K, held it at 3200 K for 4.5 ps, cooled it to 1400 K in 9 ps and then to 100 K, and relaxed it. r²SCAN at 500 eV (PAW, Γ point, dipole correction) then relaxed it for up to 12 steps, towards 0.12 eV/Å. Atoms tagged 0 stayed where the potentials put them, and those tagged 2 moved as one body. The undoped stacks' and crystalline oxides' values were calculated beforehand in the DFT code, with the same PAW files. A threshold shift is the vacuum step of a blank, which is the same stack with a layer of HfO₂, less this stack's.", "check_against_measurements": "This method missed its check: for six elements, differences between mean shifts were 0.32 V off, where 0.25 was allowed and predicting no change gives 0.44. That supports a large change's direction, and not its size. The other quantities are unchecked. No measured shift was compared for Be. Measured with Ti alone, in other stacks: about +0.25 V for 1 nm of its oxide (Maeng et al., Applied Physics Letters 96, 082905, 2010).", "limits": "There is no silicon channel, gate metal or fixed charge, and the layer was put at the interface by hand. The potentials have no explicit long-range electrostatics. PET-MAD's energies favour large dipoles more than r²SCAN's do, so it probably exaggerates differences between layers. The slab's free faces can set its gap. The melt's height is fixed by an assumed volume for each oxide, which the added thickness mostly repeats.", "note": "This is one small glass. Its step scatters from glass to glass by 0.6 to 1.2 V, depending on the layer, so only the mean of many is a prediction. A state's shares are as the DFT code divides it among the atoms, and another division would give other shares.", "zero_of_the_shifts": "The blank only adds HfO₂ to HfO₂, which should shift nothing, yet its vacuum step lies 0.26 ± 0.05 V from that of the stack with no layer, for an unknown cause. So the zero of these shifts is unsure by about that much, and those from the blank were mostly more negative than the measured ones.", "threshold_shift_of_all_cells_V": {"mean": 0.125, "standard_error": 0.074, "cells": 128, "mean_from_the_stack_with_no_layer": 0.389}, "r2SCAN": {"vacuum_step_hafnia_less_silica_eV": 0.442, "slab_gap_eV": 2.584, "highest_filled_state_shares": {"O": 0.95, "Si": 0.0, "Hf": 0.05, "Be": 0.0, "Ti": 0.0}, "lowest_empty_state_shares": {"O": 0.53, "Si": 0.47, "Hf": 0.0, "Be": 0.0, "Ti": 0.0}, "threshold_shift_V": -2.034, "largest_force_left_eV_per_angstrom": 0.115, "dopants": {"Be": {"effective_coordination_number": 3.09, "oxygen_bond_angstrom": 1.581, "share_of_its_oxygens_on_Si": 0.36, "share_of_its_oxygens_on_Hf": 0.57}, "Ti": {"effective_coordination_number": 4.56, "oxygen_bond_angstrom": 1.879, "share_of_its_oxygens_on_Si": 0.25, "share_of_its_oxygens_on_Hf": 0.62}}, "Si_O_Si_bridges": 44, "oxygens_on_one_Si": 7, "O_O_bonds": 0}, "structure_from_the_learned_potentials": {"cell_angstrom": [10.5, 10.5, 28.0], "elements": "O O O Si O Si O Si O O O Si Si O Si O Si O O Si O O O Si Si O O O Si Si O Si O Si O Si O Si O Si O O Si O Si O O O O Si O O O O O O O O O O Si O Si O Si O O O O O Si O O O O O Hf O Hf Hf Hf Hf O O O O Hf O O Hf O O Hf O O Hf O O Hf O O O Hf O O O O Hf O Hf Hf O O O Hf O Hf O Hf O Hf O O Hf O O O O O O O O O O Hf Hf O Hf O Hf O O Hf O O O Be Be O Be O Ti O O O O Be Be O O Be Ti", "tags": "000101100101110000010110110111000110101010011011010010101100001101010001111121112211212122222212221121112121221222111212111222212112112122122112111111111111111111", "positions_angstrom": [[5.747, 2.725, 7.677], [1.735, 3.892, 5.708], [0.318, 4.396, 7.854], [6.276, 3.041, 9.141], [6.294, 5.914, 7.537], [4.711, 3.748, 11.516], [3.147, 3.425, 11.862], [0.259, 4.372, 6.227], [9.318, 0.576, 5.446], [7.55, 5.452, 12.6], [5.131, 6.697, 5.441], [9.7, 8.93, 11.495], [0.898, 4.99, 9.196], [0.587, 2.323, 12.133], [8.843, 1.992, 6.106], [10.344, 5.91, 5.824], [7.461, 5.685, 8.639], [9.013, 8.357, 6.086], [1.593, 8.544, 7.81], [6.668, 9.077, 11.087], [6.5, 4.325, 5.486], [5.696, 8.984, 9.771], [10.089, 10.37, 12.175], [5.953, 2.95, 6.088], [1.532, 8.125, 9.376], [6.191, 3.784, 15.036], [3.918, 0.04, 8.673], [1.054, 4.13, 10.467], [4.951, 7.414, 15.164], [4.274, 8.966, 9.031], [9.634, 3.344, 5.617], [9.035, 6.769, 6.288], [1.346, 0.962, 8.479], [1.526, 3.663, 12.069], [7.543, 10.047, 16.762], [6.416, 5.857, 5.907], [0.337, 8.644, 10.294], [2.049, 9.017, 6.328], [6.79, 1.745, 9.931], [10.226, 0.905, 8.51], [7.078, 6.311, 10.075], [4.352, 7.884, 7.78], [3.193, 3.701, 6.436], [1.339, 6.473, 9.268], [6.506, 6.199, 11.627], [0.735, 9.336, 5.47], [3.015, 8.434, 9.956], [5.133, 5.301, 11.807], [9.304, 1.963, 7.676], [6.833, 1.547, 11.559], [8.743, 6.346, 7.861], [9.842, 10.011, 7.783], [1.219, 4.695, 13.201], [4.4, 3.028, 5.523], [8.255, 9.049, 10.708], [3.531, 5.275, 6.917], [4.971, 3.634, 9.905], [5.748, 2.632, 12.171], [7.236, 1.981, 5.771], [2.794, 10.474, 6.435], [9.833, 9.723, 6.183], [7.792, 6.409, 5.333], [9.86, 1.372, 11.631], [8.361, 1.907, 12.012], [3.943, 6.858, 6.543], [9.846, 1.211, 10.018], [7.516, 4.09, 8.956], [3.662, 7.017, 14.332], [2.828, 7.73, 5.73], [3.059, 2.506, 7.558], [2.815, 0.906, 7.788], [6.388, 0.004, 11.827], [2.164, 0.264, 18.689], [2.255, 2.732, 19.043], [0.933, 4.882, 15.942], [2.375, 7.966, 18.874], [0.481, 5.524, 22.237], [7.539, 4.481, 17.265], [9.532, 4.04, 16.529], [0.303, 1.367, 18.532], [2.232, 8.188, 21.132], [7.48, 5.525, 22.237], [5.747, 5.362, 18.71], [0.323, 10.381, 16.995], [7.481, 6.777, 20.653], [5.821, 0.148, 18.768], [9.23, 8.188, 21.135], [5.693, 2.711, 18.982], [7.478, 4.053, 20.849], [5.727, 2.937, 21.139], [0.479, 9.303, 20.849], [9.229, 4.377, 22.664], [7.482, 0.272, 22.243], [7.478, 1.526, 20.661], [9.087, 0.075, 18.77], [0.48, 0.272, 22.243], [5.735, 9.625, 22.664], [2.23, 4.375, 22.666], [2.269, 3.874, 17.29], [0.569, 2.745, 17.091], [7.483, 9.306, 20.846], [7.58, 0.62, 14.388], [7.649, 6.107, 18.573], [4.013, 10.182, 17.027], [5.725, 1.569, 22.615], [8.696, 2.062, 16.676], [2.228, 6.817, 22.604], [0.578, 6.61, 18.606], [5.73, 6.82, 22.607], [3.979, 5.524, 22.235], [5.573, 3.808, 17.15], [3.977, 4.051, 20.847], [9.228, 9.624, 22.667], [9.232, 1.567, 22.615], [2.0, 9.309, 17.286], [9.258, 7.799, 19.035], [5.832, 9.131, 17.456], [2.228, 1.565, 22.618], [9.262, 9.066, 17.401], [5.728, 4.379, 22.661], [3.995, 1.268, 18.536], [9.608, 5.332, 18.22], [5.33, 9.049, 15.153], [2.228, 2.934, 21.142], [0.48, 6.776, 20.652], [3.98, 6.777, 20.652], [2.233, 9.622, 22.662], [8.682, 3.54, 14.646], [9.232, 6.818, 22.609], [2.557, 9.17, 15.285], [2.186, 5.406, 18.646], [0.48, 1.524, 20.66], [6.266, 1.87, 16.716], [5.61, 7.934, 19.044], [9.228, 2.937, 21.141], [4.065, 6.448, 18.502], [3.977, 1.526, 20.66], [5.733, 8.188, 21.133], [0.922, 7.138, 14.42], [3.982, 0.272, 22.242], [3.985, 9.304, 20.848], [9.176, 2.634, 19.08], [7.526, 1.42, 18.402], [0.48, 4.052, 20.85], [3.764, 2.525, 16.974], [0.482, 7.876, 17.088], [10.007, 7.78, 14.121], [3.97, 9.715, 15.52], [8.816, 8.544, 15.163], [7.877, 7.206, 15.618], [6.386, 6.658, 14.945], [7.481, 4.974, 14.37], [4.528, 7.506, 16.804], [8.766, 5.917, 15.341], [7.5, 7.544, 17.167], [3.963, 5.036, 16.917], [2.317, 7.77, 14.564], [7.885, 9.863, 15.164], [9.663, 7.855, 12.636], [6.274, 7.775, 11.997], [1.033, 5.564, 14.494], [7.45, 2.135, 15.293]]}, "structure_after_r2SCAN": {"cell_angstrom": [10.5, 10.5, 28.0], "elements": "O O O Si O Si O Si O O O Si Si O Si O Si O O Si O O O Si Si O O O Si Si O Si O Si O Si O Si O Si O O Si O Si O O O O Si O O O O O O O O O O Si O Si O Si O O O O O Si O O O O O Hf O Hf Hf Hf Hf O O O O Hf O O Hf O O Hf O O Hf O O Hf O O O Hf O O O O Hf O Hf Hf O O O Hf O Hf O Hf O Hf O O Hf O O O O O O O O O O Hf Hf O Hf O Hf O O Hf O O O Be Be O Be O Ti O O O O Be Be O O Be Ti", "tags": "000101100101110000010110110111000110101010011011010010101100001101010001111121112211212122222212221121112121221222111212111222212112112122122112111111111111111111", "positions_angstrom": [[5.747, 2.725, 7.677], [1.735, 3.892, 5.708], [0.318, 4.396, 7.854], [6.292, 3.027, 9.14], [6.294, 5.914, 7.537], [4.76, 3.711, 11.513], [3.2, 3.373, 11.841], [0.259, 4.372, 6.227], [9.318, 0.576, 5.446], [7.727, 5.36, 12.432], [5.131, 6.697, 5.441], [9.745, 8.893, 11.453], [0.912, 4.983, 9.197], [0.636, 2.268, 12.092], [8.843, 1.992, 6.106], [10.344, 5.91, 5.824], [7.461, 5.685, 8.639], [9.013, 8.357, 6.086], [1.593, 8.544, 7.81], [6.703, 9.027, 11.084], [6.5, 4.325, 5.486], [5.706, 8.962, 9.777], [10.096, 10.335, 12.145], [5.953, 2.95, 6.088], [1.548, 8.116, 9.368], [6.573, 3.687, 14.855], [3.918, 0.04, 8.673], [1.118, 4.102, 10.438], [5.309, 7.315, 14.978], [4.285, 8.964, 9.038], [9.634, 3.344, 5.617], [9.035, 6.769, 6.288], [1.346, 0.962, 8.479], [1.576, 3.608, 12.03], [7.934, 9.957, 16.605], [6.416, 5.857, 5.907], [0.347, 8.698, 10.218], [2.049, 9.017, 6.328], [6.819, 1.715, 9.894], [10.226, 0.905, 8.51], [7.086, 6.332, 10.049], [4.352, 7.884, 7.78], [3.193, 3.701, 6.436], [1.328, 6.472, 9.252], [6.592, 6.149, 11.622], [0.735, 9.336, 5.47], [3.029, 8.418, 9.951], [5.227, 5.246, 11.805], [9.304, 1.963, 7.676], [6.868, 1.509, 11.523], [8.743, 6.346, 7.861], [9.842, 10.011, 7.783], [1.276, 4.65, 13.142], [4.4, 3.028, 5.523], [8.283, 8.992, 10.694], [3.531, 5.275, 6.917], [4.988, 3.611, 9.895], [5.767, 2.563, 12.134], [7.236, 1.981, 5.771], [2.794, 10.474, 6.435], [9.833, 9.723, 6.183], [7.792, 6.409, 5.333], [9.882, 1.343, 11.624], [8.386, 1.915, 11.97], [3.943, 6.858, 6.543], [9.844, 1.198, 10.01], [7.516, 4.09, 8.956], [4.017, 6.908, 14.145], [2.828, 7.73, 5.73], [3.059, 2.506, 7.558], [2.815, 0.906, 7.788], [6.434, -0.031, 11.797], [2.577, 0.138, 18.484], [2.676, 2.605, 18.826], [1.278, 4.85, 15.847], [2.785, 7.835, 18.66], [0.898, 5.384, 22.025], [7.939, 4.384, 17.027], [9.925, 3.887, 16.412], [0.719, 1.23, 18.326], [2.649, 8.049, 20.92], [7.897, 5.385, 22.025], [6.15, 5.236, 18.494], [0.729, 10.263, 16.796], [7.898, 6.637, 20.441], [6.221, 0.022, 18.578], [9.647, 8.048, 20.923], [6.108, 2.586, 18.768], [7.895, 3.913, 20.637], [6.144, 2.798, 20.927], [0.896, 9.164, 20.637], [9.646, 4.237, 22.452], [7.898, 0.133, 22.031], [7.895, 1.387, 20.449], [9.506, -0.048, 18.58], [0.897, 0.132, 22.031], [6.152, 9.486, 22.452], [2.647, 4.235, 22.454], [2.675, 3.758, 17.107], [0.992, 2.609, 16.877], [7.9, 9.166, 20.634], [7.963, 0.502, 14.212], [8.039, 6.003, 18.378], [4.421, 10.083, 16.826], [6.142, 1.429, 22.403], [9.104, 1.909, 16.472], [2.645, 6.677, 22.392], [0.982, 6.475, 18.392], [6.147, 6.68, 22.395], [4.396, 5.385, 22.023], [5.966, 3.704, 16.952], [4.394, 3.912, 20.635], [9.645, 9.484, 22.455], [9.648, 1.427, 22.403], [2.409, 9.192, 17.091], [9.667, 7.674, 18.824], [6.224, 9.017, 17.268], [2.644, 1.425, 22.406], [9.674, 8.948, 17.211], [6.144, 4.239, 22.449], [4.41, 1.152, 18.33], [9.986, 5.212, 18.057], [5.711, 8.942, 14.944], [2.645, 2.795, 20.93], [0.897, 6.636, 20.44], [4.397, 6.638, 20.44], [2.649, 9.483, 22.45], [9.071, 3.457, 14.5], [9.649, 6.678, 22.397], [2.951, 9.073, 15.084], [2.59, 5.277, 18.464], [0.897, 1.385, 20.448], [6.664, 1.757, 16.518], [6.028, 7.796, 18.831], [9.645, 2.797, 20.929], [4.464, 6.321, 18.31], [4.394, 1.386, 20.448], [6.15, 8.049, 20.921], [1.249, 7.106, 14.228], [4.399, 0.132, 22.03], [4.402, 9.165, 20.636], [9.592, 2.526, 18.836], [7.93, 1.284, 18.208], [0.897, 3.912, 20.638], [4.178, 2.42, 16.768], [0.889, 7.767, 16.889], [10.289, 7.674, 13.989], [4.361, 9.616, 15.328], [9.182, 8.473, 15.005], [8.246, 7.121, 15.43], [6.748, 6.556, 14.776], [7.858, 4.881, 14.224], [4.899, 7.408, 16.61], [9.17, 5.881, 15.094], [7.894, 7.431, 16.968], [4.357, 4.931, 16.716], [2.677, 7.683, 14.37], [8.25, 9.774, 15.03], [9.829, 7.754, 12.52], [6.333, 7.724, 12.001], [1.245, 5.545, 14.419], [7.849, 2.025, 15.119]]}, "run_times": ["melt and quench of 2 cells with the learned potential PET-MAD, 64 runs (162 atoms): 3,351 to 7,059 s each on 4 vCPUs (AMD EPYC).", "r²SCAN relaxation, 128 runs (162 atoms): 124 to 1,234 s each on 16 vCPUs (AMD EPYC, Intel Xeon).", "HSE06 single point, 4 runs (162 atoms): 381 to 1,154 s each on 16 vCPUs (AMD EPYC, Intel Xeon)."]}